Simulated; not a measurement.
{"formula": "HfNb5Mo6", "space_group": "Immm", "property": "orbital make-up of the electronic states", "method": {"name": "r²SCAN, with Löwdin's projections of the states", "program": "our DFT code", "known_error": "In our tests on 61 crystals, our DFT code and VASP agreed within 0.05 eV on a centre and 1 point on a share nine times in ten, but another choice of orbitals often changes a share by 10 to 60% of itself, and typically moves a centre by 0.1 eV, or by 0.3 for an early metal's d and 0.7 for a metal's p."}, "notes": ["Our DFT code projects the states on free atoms' orbitals, made orthogonal by Löwdin's method, and our own script averages over energy, so counts and shares are approximate.", "A shell's centre is the mean energy of the middle 80% of its filled states, over all its element's atoms, and its marks are the means around their 10% and 90% points. Its count includes its share of the bonds, so a formally empty shell has one too.", "Energies are from the Fermi level, and states are counted down to −17 eV. A shell may have gaps between its marks, so its centre is a mean and needn't be a level. Weight in a distant band can pull a mark far out, and the centre too.", "Densities of states are of both spins, and are converged to about 5%, except beside narrow peaks and in dips. Those at the Fermi level are averaged over about 0.1 eV, so beside a steep edge they take in its tail.", "The rest of the states lies in shells that aren't named, such as most elements' outer s, or in no orbital, as between the atoms. Most metals' empty p shells aren't projected on, so their neighbours' counts and shares take in part of that weight.", "These states are calculated without spin–orbit coupling, which would split Hf 5d."], "structure": {"cell": {"a": 4.573, "b": 6.47, "c": 13.698}, "sites": [["Hf", "2a", 0, 0, 0], ["Nb", "2d", 0.5, 0, 0.5], ["Nb", "4i", 0, 0, 0.3331], ["Nb", "4j", 0.5, 0, 0.1662], ["Mo", "4h", 0, 0.2443, 0.5], ["Mo", "8l", 0, 0.2528, 0.1689]], "relaxed_in": "r²SCAN", "starting_structure": "a calculated one from the Alexandria database"}, "values": {"filled_shells": {"Hf 5d": {"electrons_per_atom": 3.0, "centre_eV": -1.82, "lower_mark_eV": -3.6, "upper_mark_eV": -0.3}, "Nb 4d": {"electrons_per_atom": 4.2, "centre_eV": -2.03, "lower_mark_eV": -3.7, "upper_mark_eV": -0.5}, "Mo 4d": {"electrons_per_atom": 5.3, "centre_eV": -1.88, "lower_mark_eV": -3.6, "upper_mark_eV": -0.4}}, "states_at_the_fermi_level_per_eV_per_atom": 0.71, "mean_states_per_eV_per_atom_in_ranges_from_the_fermi_level": {"−1.5 to 0 eV": 1.29, "−0.3 to 0 eV": 0.99, "0 to 0.3 eV": 0.6, "0 to 1.5 eV": 0.47}, "shares_at_the_fermi_level_percent": {"Mo 4d": 50, "Nb 4d": 25, "Hf 5d": 8, "the rest": 17}, "states_at_the_fermi_level_per_eV_per_atom_of_its_element": {"Hf 5d": 0.66, "Nb 4d": 0.42, "Mo 4d": 0.72}}, "ground_state": {"method": "r²SCAN", "program": "our DFT code", "energy_above_hull_meV_per_atom": 37, "magnetic_order": "none"}, "notes_on_the_results": {"notes": ["Within 1.5 eV of the Fermi level the density of states, per eV and atom and averaged over about 0.1 eV, is highest (1.76) at −0.65 eV. It stays above half of that from −2.28 to −0.08 eV, which reaches beyond those 1.5 eV. Within 1.5 eV of the Fermi level it is lowest (0.28) at +1.05 eV."]}, "run_times": {"this_property": ["Our DFT code, r²SCAN single point with density of states (12 atoms, 8×8×8 k-mesh, 15×15×15 k-mesh for the density of states): 61 s on 16 vCPUs (AMD EPYC)."]}}